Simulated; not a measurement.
{"formula": "Rb10Se4S", "space_group": "I4/m", "property": "orbital make-up of the electronic states", "method": {"name": "r²SCAN+rVV10, with Löwdin's projections of the states", "program": "our DFT code", "known_error": "In our tests on 61 crystals, our DFT code and VASP agreed within 0.05 eV on a centre and 1 point on a share nine times in ten, but another choice of orbitals often changes a share by 10 to 60% of itself, and typically moves a centre by 0.1 eV, or by 0.3 for an early metal's d and 0.7 for a metal's p."}, "notes": ["Our DFT code projects the states on free atoms' orbitals, made orthogonal by Löwdin's method, and our own script averages over energy, so counts and shares are approximate.", "A shell's centre is the mean energy of the middle 80% of its filled states, over all its element's atoms, and its marks are the means around their 10% and 90% points. Its count includes its share of the bonds, so a formally empty shell has one too.", "Energies are from the valence-band top, and states are counted down to −17 eV. A shell may have gaps between its marks, so its centre is a mean and needn't be a level. Weight in a distant band can pull a mark far out, and the centre too.", "The shares of the highest filled and the lowest empty state are means over any states that are degenerate with them. Those within 0.3 eV can differ, since a flatter band nearby can outweigh that state.", "These states are calculated without spin–orbit coupling, which would split Rb 4p and Se 4p.", "The remaining notes are on the crystal's structure and ground state.", "The gap in r²SCAN+rVV10 is typically 20 to 30% too narrow, by our tests."], "caution": "Some of these results are doubtful; see the notes after them.", "structure": {"cell": {"a": 12.529, "c": 7.926}, "sites": [["Rb", "4d", 0, 0.5, 0.25], ["Rb", "16i", 0.0984, 0.1965, 0.2452], ["Se", "8h", 0.2013, 0.3996, 0], ["S", "2a", 0, 0, 0]], "relaxed_in": "r²SCAN+rVV10", "starting_structure": "a calculated one from the Alexandria database"}, "values": {"filled_shells": {"Rb 4p": {"electrons_per_atom": 6.0, "centre_eV": -10.71, "lower_mark_eV": -11.1, "upper_mark_eV": -10.3}, "Se 4p": {"electrons_per_atom": 5.4, "centre_eV": -0.27, "lower_mark_eV": -0.6, "upper_mark_eV": -0.1}, "S 3p": {"electrons_per_atom": 5.4, "centre_eV": -0.28, "lower_mark_eV": -0.6, "upper_mark_eV": -0.1}}, "shares_within_0.3_eV_of_the_valence_band_top_percent": {"Se 4p": 75, "S 3p": 19, "the rest": 6}, "shares_within_0.3_eV_of_the_conduction_band_bottom_percent": {"Se 4p": 3, "S 3p": 1, "the rest": 96}, "shares_of_the_highest_filled_state_percent": {"Se 4p": 78, "S 3p": 18, "the rest": 4}, "shares_of_the_lowest_empty_state_percent": {"the rest": 100}}, "ground_state": {"method": "r²SCAN+rVV10", "program": "our DFT code", "energy_above_hull_meV_per_atom": 4, "magnetic_order": "none"}, "notes_on_the_results": {"notes": ["The highest energy at which Rb 4p holds most of the states is −10.40 eV, and the next band begins 0.05 eV above that.", "The rest of the states lies in shells that aren't named, such as most elements' outer s, or in no orbital, as between the atoms. At the conduction-band bottom it is so large that the named shells are a poor description. Most metals' empty p shells aren't projected on, so their neighbours' counts and shares take in part of that weight."]}, "run_times": {"this_property": ["Our DFT code, r²SCAN+rVV10 single point with density of states (15 atoms, 4×4×4 k-mesh, 9×9×9 k-mesh for the density of states): 47 s on 16 vCPUs (AMD EPYC)."]}}